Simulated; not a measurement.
{"formula": "Y5Cu2Te", "space_group": "I4/mcm", "property": "pair of antisites", "of": {"defect": "Cu and Te on each other's sites", "charge": 0}, "method": {"name": "r²SCAN supercell, relaxed in a fixed cell", "program": "dft", "known_error": "It wasn't checked against measurement; in our tests larger cells changed it by up to 0.52 eV, and may change it by more where the two atoms aren't neighbours or leave their sites."}, "notes": ["Two nearby atoms of unlike elements, from among Cu, Te and Y, were exchanged in a supercell of 64 atoms that repeats every 11.3 Å, and all atoms were relaxed in the fixed cell.", "An element's sites are numbered in the order in which the structure lists them.", "The values leave out spin–orbit coupling."], "values": {"energy_to_exchange_two_nearby_atoms_eV": 1.27}, "structure": {"cell": {"a": 7.982, "c": 12.758}, "sites": [["Y", "4c", 0, 0, 0], ["Y", "16l", 0.1532, 0.6532, 0.1384], ["Cu", "8h", 0.3662, 0.8662, 0], ["Te", "4a", 0, 0, 0.25]], "relaxed_in": "r²SCAN", "starting_structure": "a calculated one from the Alexandria database"}, "ground_state": {"method": "r²SCAN", "program": "dft", "energy_above_hull_meV_per_atom": 13, "magnetic_order": "none"}, "notes_on_the_results": {"notes": ["The cheapest pair that stays exchanged is Cu–Te (4.46 Å), whose exchange takes 1.27 eV.", "The mean distance to the atoms that were nearest to each site goes from 2.98 to 3.13 Å with Te on Cu's site (8 Y and 1 Cu, which end at 3.04 to 3.26 Å) and from 3.31 to 3.21 Å with Cu on Te's site (10 Y, which end at 2.85 to 3.39 Å). Those atoms are each site's nearest before the swap, and needn't be so afterwards.", "It has a moment of 0.75 μB.", "A learned potential (PET-OMat) gave DFT its first guesses, and found no other low minimum by pushing the atoms around this pair, leaving aside any in which it goes back. Also relaxed: Cu–Y2 (2.98 Å), 1.43 eV higher; Cu–Y2 (4.62 Å), 2.33 eV higher. Part of that comparison is only on the relaxation's coarser k-points. Cu–Y2 (2.90 Å) doesn't count, since on relaxing one of the two atoms goes back to its own site. Further pairs were relaxed only with that potential, which puts Te–Y1 (3.19 Å), Cu–Y1 (3.11 Å) and Te–Y2 (3.34 Å) higher, though it can misrank them."]}, "run_times": {"this_property": ["The learned potential PET-OMat, relaxations of a supercell with an antisite pair, 2 runs (64 atoms): 34 s (6 defect positions) and 43 s (1 defect position) on 16 vCPUs (AMD EPYC).", "r²SCAN relaxation in a fixed cell, 7 runs (64 atoms, 3×3×3 k-mesh): from 2.1 min (4 steps) to 8.9 min (spin-polarised, 2 steps) on 16 vCPUs, summing to 32 min.", "r²SCAN single point, 10 runs: from 14 s (16 atoms, 500 k-points) to 24 min (64 atoms, 3×3×3 k-mesh, spin-polarised) on 16 vCPUs, summing to 1.8 h.", "r²SCAN single point (16 atoms, 108 k-points): 28 s on 4 vCPUs (Intel Xeon).", "r²SCAN single point (64 atoms, 5×5×5 k-mesh, spin-polarised): 10 min on 32 vCPUs (AMD EPYC).", "Together these used 43 vCPU-hours.", "Its runs, timed or not, include those on the perfect crystal."]}}